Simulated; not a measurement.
{"formula": "MnSb2F8", "space_group": "C2/m", "property": "Mössbauer parameters", "of": {"nucleus": "121Sb"}, "method": {"name": "r²SCAN+rVV10", "program": "dft", "known_error": "In our tests its isomer shifts missed 16 measured ones by 0.5 mm/s on average, and its quadrupole couplings missed 83 measured ones of various elements, three of them Sb's, by 10% in the median."}, "notes": ["The parameters are for atoms at rest. Velocities are for the γ ray of 37.13 keV. They are calculated without the U, on the structure and in the magnetic order that r²SCAN+U+rVV10 gave. The coupling is eQVzz, for the ground level's tabulated quadrupole moment Q of −543 mb (Stone, IAEA, INDC(NDS)-0833, 2021).", "The hyperfine field rests on the calculated magnetic order, leaves out its orbital and dipolar parts, and isn't given as a value. At Sb in Pd₂MnSb it was 15% too large (Phys. Rev. C 13, OSTI 7362589).", "The isomer shift is against InSb, from the density at the nucleus by a straight line that is fitted to the measured shifts of 16 sites. In our tests that line put InSb itself at +0.47 mm/s, and not at zero. How well it ranks similar crystals hasn't been tested.", "Spin–orbit coupling is left out, which can move the gradients at and beside Sb. In our tests it moved some heavy elements' by next to nothing, and Bi's in Bi₂Se₃ by over half.", "The gradients are those of the magnetic state, whose order, uneven filling of the orbitals or slight distortion can give a site a gradient or an asymmetry that the structure's symmetry forbids.", "The remaining notes are on the crystal's structure and ground state.", "In our tests on five chlorides and bromides, the gap in r²SCAN with a U was up to 1.5 eV too narrow. We have tested no fluoride, whose gap may be several eV too narrow.", "r²SCAN+U+rVV10 can choose the wrong magnetic order, or give one to a crystal that really has none."], "structure": {"cell": {"a": 9.373, "b": 7.026, "c": 5.111, "beta": 107.07}, "sites": [["Mn", "2a", 0, 0, 0], ["Sb", "4i", 0.3379, 0, 0.6839], ["F", "4i", 0.133, 0, 0.7199], ["F", "4i", 0.3907, 0, 0.0896], ["F", "8j", 0.1479, 0.2032, 0.2343]], "relaxed_in": "r²SCAN+U+rVV10 (U = 1.7 eV on Mn)", "starting_structure": "a calculated one from the Alexandria database"}, "values": {"sites": {"Sb": {"isomer_shift_mm_per_s": -7.36, "quadrupole_coupling_mm_per_s": 13.5, "Vzz_1e21_V_per_m2": -30.8, "asymmetry": 0.19, "Vzz_axis": "at 31° to its shortest bond (to F)", "contact_hyperfine_field_T": null}}}, "ground_state": {"method": "r²SCAN+U+rVV10", "program": "dft", "energy_above_hull_meV_per_atom": 12, "magnetic_order": "antiferromagnetic"}, "notes_on_the_results": {"notes": ["At Sb the calculation gives a contact hyperfine field of size 2.0 T.", "By Löwdin's projections, Sb's valence shell holds 1.80 s and 1.48 p electrons, of which the p orbital along the axis of Vzz holds 0.63 electrons, and the two across it 0.42 each on average. These counts move charge from anions to cations, so they compare only between sites with like neighbours, and to about 0.03 electron. In our tests such counts followed large changes of a gradient, but not always those of about 10%. In a few test crystals an s electron was worth about −19 mm/s of shift, and a p electron +1."]}, "run_times": {"this_property": ["r²SCAN+rVV10 single point, 2 runs (22 atoms, spin-polarised): 7 s (32 k-points) and 15 s (144 k-points) on 16 vCPUs (AMD EPYC).", "r²SCAN+rVV10 single point with electric field gradients (22 atoms, 144 k-points, spin-polarised): 37 s on 16 vCPUs (AMD EPYC).", "r²SCAN+rVV10 single point (22 atoms, 144 k-points, spin-polarised): 42 s on 16 vCPUs (AMD EPYC).", "Together these used 27 vCPU-minutes."]}}